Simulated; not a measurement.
{"formula": "Mn2CoPt8", "space_group": "C2/m", "property": "magnetic ground state among collinear orders", "method": {"name": "r²SCAN", "program": "dft", "known_error": "On metals of V to Ni other than oxides and halides in our tests, it told rightly whether a magnet has a net moment or is an antiferromagnet in 82 of 96, made strong magnets' net moments 14% too large on average, and gave moments to 13 of 22 that have no magnetic order. Its competing phases and elements may have used any of our builds. Put on one zero, their energies agreed within 0.13 meV per atom in nine of ten, but about one magnetic run in fifty ended in another state."}, "notes": ["The moments are spins alone, and a site's is that within a sphere whose radius is about 0.4 of its atom's shortest bond.", "A label such as Pt1 counts that element's sites, in the structure's order.", "The values with spin–orbit coupling rest on a further run, with no atom moved and the spins started along c. All the others leave it out.", "Moments that are too large can reverse the polarisation's sign, as they do in iron.", "r²SCAN puts the magnetic metals Cr, Fe and Co too low in energy beside many of their compounds, so one that has been made can seem unstable, most of all where that element is among its competing phases.", "In our tests r²SCAN made most magnetic metals' net moments too large, a few by over half. A weak moment can be several times too large, and even a large one may not be real."], "caution": "Some of these results are doubtful; see the notes after them.", "structure": {"cell": {"a": 13.999, "b": 3.924, "c": 6.165, "beta": 105.59}, "sites": [["Mn", "4i", 0.2744, 0, 0.3578], ["Co", "2a", 0, 0, 0], ["Pt", "4i", 0.0944, 0, 0.4495], ["Pt", "4i", 0.1793, 0, 0.9154], ["Pt", "4i", 0.3612, 0, 0.8111], ["Pt", "4i", 0.4537, 0, 0.2728]], "relaxed_in": "r²SCAN", "starting_structure": "a calculated one from the Alexandria database"}, "values": {"magnetic_order": "ferrimagnetic", "kind_of_order_is_decided_in_this_method": false, "net_moment_μB_per_formula_unit": 3.11, "magnetisation_T": 0.22, "site_moments_μB": {"Mn": [3.99, -4.02], "Co": 2.3, "Pt1": [0.15, 0.09], "Pt2": 0.12, "Pt3": [0.16, 0.05], "Pt4": [0.21, 0.08]}, "spin_polarisation_at_fermi_level_percent": -11, "with_spin_orbit": {"sizes_of_spin_moments_μB": {"Mn": 3.99, "Co": 2.27, "Pt": {"from": 0.05, "to": 0.19}}, "net_spin_moment_μB_per_formula_unit": 2.99}, "without_it_on_the_same_k_points": {"sizes_of_spin_moments_μB": {"Mn": 4.0, "Co": 2.29, "Pt": {"from": 0.05, "to": 0.2}}, "net_spin_moment_μB_per_formula_unit": 3.02}, "list_of_orders": [{"order": "the ground state's order (spins opposed in all of the Mn–Mn pairs at 2.88 Å, half of the Co–Mn pairs at 3.88 Å and all of the Mn–Mn pairs at 4.67 Å)", "energy_meV_per_magnetic_atom": -40}, {"order": "spins opposed in all of the Mn–Mn pairs at 2.88 Å, all of the Co–Mn pairs at 3.88 Å and all of the Mn–Mn pairs at 4.67 Å", "energy_meV_per_magnetic_atom": -30}, {"order": "spins opposed in all of the Mn–Mn pairs at 2.88 Å, none of the Co–Mn pairs at 3.88 Å and none of the Mn–Mn pairs at 4.67 Å", "energy_meV_per_magnetic_atom": -29}, {"order": "parallel spins", "energy_meV_per_magnetic_atom": 0}, {"order": "Co opposed to Mn (spins opposed in none of the Mn–Mn pairs at 2.88 Å, all of the Co–Mn pairs at 3.88 Å and none of the Mn–Mn pairs at 4.67 Å)", "energy_meV_per_magnetic_atom": 34}]}, "ground_state": {"method": "r²SCAN", "program": "dft", "energy_above_hull_meV_per_atom": 78}, "notes_on_the_results": {"notes": ["By their coarse meshes of k-points, the list's energies can be several meV off.", "The polarisation is averaged over about 0.1 eV, and is negative since it favours the minority spin.", "The magnetic order is undecided, since most of the net moment is that of Co spins, alone or in chains or layers, on which the other spins' couplings largely cancel, and no order was obtained that differs only in that these alternate. The values are for the one that ends lowest. Spins are opposed in all of the Mn–Mn pairs at 2.83 Å and in half of the Co–Mn pairs at 3.88 Å.", "This is the lowest state found from 13 collinear starts. The list's distances and energies, per Mn or Co atom, are from rougher runs with fewer k-points, on the structure relaxed from parallel spins. With the two compared states relaxed and with the full k-points, this state lies 42 meV per Mn or Co atom below parallel spins. The list leaves out further states, from −19.9 up.", "In its magnetic order, a distortion shifts atoms by up to 0.01 Å, which is averaged out in the structure that is given."]}}